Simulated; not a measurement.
{"formula": "ScPt", "space_group": "Cmcm", "property": "electric field gradients and quadrupole couplings", "method": {"name": "r²SCAN", "program": "dft", "known_error": "These runs use's own PAW data, which differ from the ground state's."}, "notes": ["The gradients are for atoms at rest. Vzz is the tensor's principal value of largest size. A coupling is the size of eQVzz/h, for the isotope's tabulated quadrupole moment Q (Stone, IAEA, INDC(NDS)-0833, 2021).", "Spin–orbit coupling is left out, which can move the gradients at and beside Pt. In our tests it moved some heavy elements' by next to nothing, and Bi's in Bi₂Se₃ by over half.", "We haven't compared a gradient at Pt with measurement, so the known error doesn't cover it."], "caution": "Some of these results are doubtful; see the notes after them.", "values": {"sites": {"Sc": {"Vzz_1e21_V_per_m2": 0.42, "asymmetry": 0.84, "isotope": "45Sc", "quadrupole_coupling_size_MHz": 2.25, "highest_NQR_line_MHz": 0.445}, "Pt": {"Vzz_1e21_V_per_m2": -18.9, "asymmetry": 0.22, "Vzz_axis": "along c"}}}, "structure": {"cell": {"a": 3.408, "b": 9.917, "c": 4.399}, "sites": [["Sc", "4c", 0, 0.1388, 0.25], ["Pt", "4c", 0, 0.4104, 0.25]], "relaxed_in": "r²SCAN", "starting_structure": "a calculated one from the Alexandria database"}, "ground_state": {"method": "r²SCAN", "program": "dft", "energy_above_hull_meV_per_atom": 37, "magnetic_order": "none"}, "notes_on_the_results": {"notes": ["By Löwdin's projections in the DFT code, Pt's d orbitals hold 9.08 electrons, and dxy + dx²−y² − (dxz + dyz)/2 − dz² is +0.03, with z along the axis of Vzz. These counts move charge from anions to cations, so they compare only between sites with like neighbours, and to about 0.03 electron. A positive imbalance makes Vzz more positive, but uneven p orbitals, which aren't counted, often outweigh it.", "The gradient at Pt is what is left of large parts that cancel.", "At Sc, a coarser mesh of k-points may change the gradient by up to a quarter, or by 0.04 × 10²¹ V/m² where it is small.", "Where the asymmetry is near 1, Vzz's sign and axis say little.", "The remaining notes are on the crystal's structure and ground state.", "The crystal lies 37 meV per atom above another structure of this formula, one from OQMD in space group Cmcm too but with its atoms arranged differently.", "Another structure of this formula, a measured one (COD 1523662) in space group Pm-3m, lies 21 meV per atom below the crystal."]}, "run_times": {"this_property": ["r²SCAN single point with electric field gradients (4 atoms, 13,824 k-points): 4.9 min on 4 vCPUs (Intel Xeon).", "r²SCAN single point with electric field gradients on a coarser k-mesh as a check (4 atoms, 5,346 k-points): 54 s on 4 vCPUs (Intel Xeon).", "r²SCAN single point (4 atoms, 3,000 k-points): 48 s on 4 vCPUs (Intel Xeon).", "Together these used 26 vCPU-minutes."]}}